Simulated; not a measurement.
{"what": "Modifying a surface, as before an etch: NH₂ replaced by Cl, on β-Si₃N₄(10-10) with 4.5 NH₂ and 4.5 NH per nm²", "coverage": "1 exchange in the cell, which is 0.8 per nm², or 1/6 for each (1×1) cell of the unreconstructed face", "series": "The coverage changes, through 1, 2, 4 and 6 in the cell.", "method": "Plane-wave PAW DFT in our DFT code, with a smooth cutoff centred on 570 eV, a Γ-centred 2×2 mesh, a dipole correction, and Gaussian smearing of 0.02 eV, extrapolated to zero. Slabs and gases were relaxed in r²SCAN+rVV10. RPBE, rev-vdW-DF2 and HSE06 are single points on the r²SCAN+rVV10 structures and lattice, and of those only rev-vdW-DF2 has dispersion. The cell keeps the untreated lattice, so a modified layer can be strained. Energies have no zero-point, thermal or spin–orbit terms, and none is a barrier. Each slab's energy had a search for lower electronic states, spin-polarised ones included (a lighter one in HSE06). Each gas is the lowest of a few shapes, in each functional's own lowest spin, which needn't be the measured ground state.", "starting_surface": "H₃₀N₅₄Si₃₆, over 132.4 Å². The slab was cut from the bulk crystal, with six planes of Si. Its lowest layers are held at the bulk's places, and their cut bonds are capped with H. Its top was annealed with the learned potential PET-MAD-S 1.6, and r²SCAN+rVV10 then chose among several forms.", "search": "Basin hopping with short anneals, on the learned potentials PET-MAD-XS and PET-MAD-S (1.6), which have no spin, tried 4,018 structures, with the added atoms on the surface, in its bonds and beneath it. The lowest structures with other added elements were also tried here, first on a learned potential. The surface's own atoms could move, but none was added or lost beyond the exchange, which fixes only the net composition. A structure didn't count if a molecule had come off (but for a hydride that hydrogen bonds hold), if two like added atoms had bonded, if one lay among the held atoms, or if it stood over 6 Å above the starting top. DFT calculated 9 of them and relaxed 7, with PET-MAD-S choosing the optimiser's steps. The lowest in this cell needn't be the real surface's form, nor one that it can reach.", "known_errors": "This surface's values haven't been checked against measurements. On elemental metals, r²SCAN+rVV10 overbound 14 measured adatoms by a mean 12% of their bonds (0.41 eV), and RPBE erred by 5%. Against nine measured enthalpies of reactions among main-group gases, the bare electronic energies were off by a mean 2% (0.16 eV) in r²SCAN+rVV10, 8% in RPBE, 5% in rev-vdW-DF2 and 2% in HSE06. Against four of tungsten's fluorides, which also lack spin–orbit coupling, r²SCAN+rVV10 overbound by a mean 7% (0.9 eV). Removal energies haven't been checked against measurements, and aren't etch rates. They can jump by several eV between coverages, with how well the hole heals. Of about 1,600 whose remaining atoms another calculation also reached, a fifth were over 10% lower with the rest in its lowest known form. RPBE's removal energies can be far below the others'. In one test each on Si, TiN and HfO₂, relaxing the slabs in RPBE at its own volume raised them by 1, 5 and 19% (up to 0.65 eV), which closed under a fifth of that difference. A second search, twice as hard and from another seed, ended over 0.05 eV a cell above or below the first in 3 of 78 plain overlayers, and in 33 of 76 rebuilt layers. Those 33 differed by a median 3% of the mean reaction energy (0.04 eV), and four by over 10%. On the same structures and one k-point, VASP differed from our DFT code by a mean 0.7% in both 173 reaction energies (0.01 eV) and 100 removal energies (0.03 eV).", "lowest_structure_in_r²SCAN+rVV10": "The added atoms lie on the surface, and break none of its back bonds.", "reaction_energies_eV (negative is downhill)": [{"reaction": "NH₂(surface) + HCl(g) → Cl(surface) + NH₃(g)", "mean_from_the_starting_surface": {"r²SCAN+rVV10": -0.37, "RPBE": -0.36, "rev-vdW-DF2": -0.34, "HSE06": -0.36}, "methods_on_its_sign": "they agree"}, {"reaction": "NH₂(surface) + 1/2 Cl₂(g) → Cl(surface) + 1/2 N₂(g) + H₂(g)", "mean_from_the_starting_surface": {"r²SCAN+rVV10": -0.33, "RPBE": -0.46, "rev-vdW-DF2": -0.36, "HSE06": -0.23}, "methods_on_its_sign": "they agree"}], "the_modified_layer": {"about": "All in r²SCAN+rVV10, as means over each group. For the surface's own atoms, two numbers are the values before and after the modification. Bonds are judged by distance. A back bond joins two of the starting surface's atoms, other than H and terminal groups, and counts as broken once it's 25% longer or another atom has gone into it. ICOHP (more negative for a stronger covalent bond, and not a bond energy) and the bond order ICOBI come from our DFT code's own, still provisional projection, and compare only between bonds of the same elements. Bader's charges are left out where their basins are in doubt. Löwdin's depend on the projection, and show only trends.", "added_atoms": [{"atoms": "1 Cl, bonded to 1 Si", "height_over_those_Å": 2.11, "Bader_charge_e": -0.82, "Löwdin_charge_e": -0.32, "Cl–Si": {"length_Å": 2.113, "ICOHP_eV": -6.63, "ICOBI": 0.75}}], "lowest_and_highest_added_atom_over_the_starting_top_Å": [-0.18, -0.18], "mean_distance_to_the_nearest_like_added_atom_Å": {"Cl": 11.56}, "the_surface's_atoms": [{"atoms": "1 Si, bonded to 1 Cl of the added atoms", "rise_Å": -0.06, "Bader_charge_e": [3.21, 3.17], "change_of_Löwdin_charge_e": -0.1, "back_bonds_an_atom": {"before": 3.0, "kept": 3.0}, "kept_back_bonds": {"to": "N", "length_Å": [1.733, 1.715], "ICOHP_eV": [-8.15, -8.34], "ICOBI": [0.793, 0.84]}}], "broken_back_bonds_in_the_cell": 0}, "levels_eV": {"about": "The edges are the highest filled and lowest empty levels on the mesh, from the vacuum over the top face. The whole slab's are often states of its untreated back, so the upper half's take only levels with a third or more of their weight above about the starting slab's middle, and can jump by 1 eV or more as a level crosses that share. They are a thin slab's, which may be surface states, and aren't the bulk's ionisation energy or electron affinity.", "edges": {"r²SCAN+rVV10": {"before": {"whole_slab": [-4.79, -0.71], "upper_half": [-4.79, -0.71]}, "after": {"whole_slab": [-5.08, -0.81], "upper_half": [-5.07, -0.81]}}, "HSE06": {"before": {"whole_slab": [-5.43, -0.76], "upper_half": [-5.43, -0.76]}, "after": {"whole_slab": [-5.72, -0.84], "upper_half": [-5.72, -0.84]}}}, "rise_of_the_vacuum_level_over_the_held_atoms'_potential": {"r²SCAN+rVV10": 0.33, "RPBE": 0.32, "rev-vdW-DF2": 0.31, "HSE06": 0.33}}, "other_structures": {"others_that_r²SCAN+rVV10_relaxed_to_within_0.01_to_0.2_eV_a_cell": 5}, "structure": {"about": "Relaxed in r²SCAN+rVV10, in Cartesian Å, and without its 60 deepest atoms.", "cell": [[11.558, 0.0, 0.0], [-1.572, 11.451, 0.0], [0.0, 0.0, 29.0]], "added": ["Cl 5.65 5.27 10.89"], "others": ["H 3.97 7.53 11.13", "H 8.27 3.79 11.12", "H -0.17 11.31 11.07", "H 10.82 1.79 11.05", "H 0.45 9.34 11.04", "H 1.86 8.41 10.98", "H 9.18 1.63 10.96", "H 9.75 11.10 10.95", "H 6.86 3.01 10.88", "H 3.15 6.15 10.85", "N 1.36 9.21 10.61", "N 10.06 1.32 10.56", "N -0.91 10.86 10.55", "N 3.27 7.10 10.53", "N 7.80 3.12 10.52", "H 9.42 6.77 9.19", "H 5.03 10.58 9.19", "H 7.24 8.66 9.18", "H 0.09 4.83 9.17", "H 4.47 0.98 9.15", "H 2.34 2.85 9.12", "Si 1.34 9.22 8.90", "Si 10.09 1.56 8.85", "Si -0.86 11.10 8.85", "Si 3.49 7.28 8.83", "Si 7.89 3.45 8.83", "Si 5.71 5.39 8.79", "N 2.96 8.85 8.38", "N 7.34 5.03 8.37", "N 5.14 6.95 8.37", "N 9.52 3.14 8.37", "N 0.76 10.77 8.36", "N 0.15 1.22 8.36", "N 1.96 3.32 8.31", "N 4.14 1.42 8.30", "N 6.95 9.06 8.30", "N 9.14 7.16 8.30", "N -0.23 5.24 8.30", "N 4.75 10.97 8.30", "N 4.64 4.20 8.16", "N 0.27 8.04 8.16", "N 9.01 0.40 8.15", "N 9.62 9.94 8.14", "N 2.44 6.11 8.14", "N 6.82 2.30 8.13", "Si 10.19 8.37 7.68", "Si 7.99 10.27 7.67", "Si 0.81 6.46 7.67", "Si 2.99 4.54 7.67", "Si 5.18 2.62 7.67", "Si 7.38 0.72 7.67", "Si 3.85 9.89 7.31", "Si 8.25 6.09 7.31", "Si 10.43 4.17 7.31", "Si 3.23 0.34 7.31", "Si 6.05 8.00 7.31", "Si 1.05 2.26 7.31"]}, "run_times": ["r²SCAN+rVV10 relaxation of the starting surface in our DFT code, with other functionals' single points (120 atoms): 302 s on 16 vCPUs (AMD EPYC).", "r²SCAN+rVV10 relaxations of a gas in our DFT code, with other functionals' single points, 5 runs (2 to 4 atoms): 29 to 291 s each on 8 vCPUs (AMD EPYC).", "r²SCAN+rVV10 relaxations with the treatment undone, in our DFT code (120 atoms): 603 s on 16 vCPUs (AMD EPYC).", "HSE06 single points in our DFT code, from r²SCAN+rVV10's states (120 atoms): 30 s on one H100.", "basin hopping on the learned potentials PET-MAD-XS and PET-MAD-S (1.6), 2 runs (118 atoms): 1,447 to 1,718 s each on 16 vCPUs (AMD EPYC).", "r²SCAN+rVV10 relaxations of a coverage's candidates in our DFT code, with other functionals' single points (118 atoms): 2,648 s on 16 vCPUs (Intel Xeon).", "relaxations with a learned potential, and not DFT, 2 runs (118 atoms): 1 s each on one shared H100.", "a look for atoms to remove, on the learned potential PET-MAD-S (1.6): 1 s on 16 vCPUs (Intel Xeon).", "HSE06 single points in our DFT code, from r²SCAN+rVV10's states (118 atoms): 604 s on 32 vCPUs (AMD EPYC)."]}